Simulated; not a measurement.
{"formula": "HgZnTe2", "space_group": "I-42d", "property": "Seebeck coefficient against doping and temperature", "of": {"carriers": "holes"}, "method": {"name": "Boltzmann equation at a constant relaxation time, on HSE06's bands with spin–orbit coupling, as our own script fitted them to its levels and r²SCAN's", "program": "The DFT code and BoltzTraP2 26.3.1", "known_error": "In our tests on 16 doped crystals with gaps under 1 eV in r²SCAN, it missed 66 measured coefficients by 20 μV/K in the median, and nine in ten by under 70."}, "notes": ["BoltzTraP2 interpolated the bands from 111 k-points that symmetry leaves distinct, and misses further points near the edges by about 1 meV.", "Each mass is that of one parabolic band with as many holes and the same conductivity or Seebeck coefficient.", "The values without an axis are for grains of all orientations side by side.", "While one sign of carrier conducts, the coefficient depends on how the relaxation time changes with energy, and not on its length. The second set of values has scattering in proportion to the density of states, which in doped crystals missed measurements by more, nearly always falling short, and sometimes had the wrong sign.", "The highest power factor is sought among the dopings of 10¹⁷ to 10²¹ per cm³ that give the coefficient the carriers' own sign, and leave the Fermi level within 0.5 eV of the gap.", "Doping only moves the Fermi level in the static crystal's bands, which is crude at 10²¹ per cm³. Phonon drag and polarons are left out, and whether the crystal can be so doped or so heated isn't calculated.", "The remaining notes are on the crystal's structure and ground state.", "The ground state's two gaps alone don't show whether spin–orbit coupling has inverted the bands.", "Without spin–orbit coupling, a narrow gap in r²SCAN+rVV10 of a compound of Sb, Te, Hg or Tl can be too wide as well as too narrow.", "With spin–orbit coupling a gap in r²SCAN+rVV10 is usually too narrow, unless the bands are inverted, so it needn't be nearer the real one than the gap without."], "caution": "Some of these results are doubtful; see the notes after them.", "values": {"net_doping_per_cm3": [1e+18, 1e+19, 1e+20, 1e+21], "seebeck_coefficient_microvolt_per_K": {"300 K": [440, 248, 91, 25], "600 K": [535, 339, 158, 52], "900 K": [540, 395, 208, 78]}, "seebeck_coefficient_with_scattering_by_density_of_states_microvolt_per_K": {"300 K": [376, 192, 57, 4], "600 K": [472, 281, 108, 13], "900 K": [-106, 319, 148, 25]}, "seebeck_coefficient_by_axis_microvolt_per_K": {"a": {"300 K": [441, 249, 91, 25], "600 K": [535, 339, 158, 51], "900 K": [538, 395, 208, 76]}, "c": {"300 K": [439, 248, 91, 26], "600 K": [535, 339, 158, 54], "900 K": [542, 396, 209, 83]}}, "conductivity_over_relaxation_time_1e18_per_ohm_m_s": {"300 K": [0.062, 0.62, 6.0, 44], "600 K": [0.059, 0.59, 5.7, 44], "900 K": [0.059, 0.56, 5.4, 43]}, "conductivity_over_relaxation_time_by_axis_1e18_per_ohm_m_s": {"a": {"300 K": [0.062, 0.62, 5.9, 44], "600 K": [0.059, 0.59, 5.7, 44], "900 K": [0.059, 0.56, 5.4, 43]}, "c": {"300 K": [0.063, 0.63, 6.0, 45], "600 K": [0.06, 0.6, 5.8, 45], "900 K": [0.059, 0.56, 5.5, 44]}}, "undoped_seebeck_coefficient_microvolt_per_K": {"600 K": -468, "900 K": -303}, "undoped_seebeck_coefficient_with_scattering_by_density_of_states_microvolt_per_K": {"600 K": -653, "900 K": -431}, "undoped_seebeck_coefficient_by_axis_microvolt_per_K": {"a": {"600 K": -473, "900 K": -307}, "c": {"600 K": -458, "900 K": -293}}, "undoped_conductivity_over_relaxation_time_1e18_per_ohm_m_s": {"600 K": 0.0014, "900 K": 0.031}, "undoped_conductivity_over_relaxation_time_by_axis_1e18_per_ohm_m_s": {"a": {"600 K": 0.0014, "900 K": 0.032}, "c": {"600 K": 0.0013, "900 K": 0.03}}, "undoped_carriers_of_each_sign_per_cm3": {"600 K": 3400000000000000.0, "900 K": 8.9e+16}, "fermi_level_below_the_valence_band_top_eV": {"300 K": [-0.06, 0.0, 0.11, 0.44], "600 K": [-0.19, -0.06, 0.09, 0.43], "900 K": [-0.33, -0.15, 0.05, 0.42]}, "conductivity_mass_in_electron_masses": {"300 K": [0.45, 0.45, 0.47, 0.64], "600 K": [0.47, 0.48, 0.49, 0.64], "900 K": [0.5, 0.51, 0.52, 0.65]}, "seebeck_mass_in_electron_masses": {"300 K": [0.66, 0.67, 0.69, 0.84], "600 K": [0.69, 0.69, 0.71, 0.88], "900 K": [0.72, 0.72, 0.74, 0.91]}, "highest_power_factor_over_relaxation_time_1e10_W_per_m_K2_s": {"300 K": 5.2, "600 K": 15, "900 K": 27}, "doping_at_that_power_factor_per_cm3": {"300 K": 5e+19, "600 K": 1e+20, "900 K": 4e+20}, "seebeck_coefficient_at_that_power_factor_microvolt_per_K": {"300 K": 126, "600 K": 133, "900 K": 124}, "gap_of_these_bands_eV": 0.79}, "structure": {"cell": {"a": 6.312, "c": 12.513}, "sites": [["Hg", "4a", 0, 0, 0], ["Zn", "4b", 0, 0, 0.5], ["Te", "8d", 0.2757, 0.25, 0.125]], "relaxed_in": "r²SCAN+rVV10", "starting_structure": "a calculated one from the Open Quantum Materials Database"}, "ground_state": {"method": "r²SCAN+rVV10", "program": "dft", "energy_above_hull_meV_per_atom": 3, "magnetic_order": "none"}, "notes_on_the_results": {"notes": ["The bands are r²SCAN's, corrected by a fit to HSE06's own levels at 35 k-points. Near the edges the fit misses a point that is left out of it by about 4 meV, on average.", "The bands have a gap of 0.79 eV, against a gap of 0.37 eV in r²SCAN with spin–orbit coupling. HSE06 was made self-consistent on a thin k-mesh, which can widen a narrow gap by about 0.05 eV.", "Within 0.3 eV of their top, the valence bands have maxima at Γ (one valley, shared by 2 bands).", "The undoped crystal's own electrons and holes change the coefficient by 10 μV/K or more up to 10¹⁸ per cm³ at 900 K, and the second set's often at heavier doping and lower temperature too. Those values hang on the gap, and on giving electrons and holes the same relaxation time.", "The undoped values hang on the gap, and the coefficient above all on the assumption that electrons and holes have the same relaxation time. At 600 and 900 K they hold only for a perfect crystal, since a real one's defects can outnumber so few carriers. At 300 K the gap is too wide for the sums to give them."]}, "run_times": {"this_property": ["r²SCAN single point, 2 runs (8 atoms): 8 s (36 k-points) and 12 s (147 k-points) on 4 vCPUs (AMD EPYC).", "r²SCAN single point with band energies, 2 runs (8 atoms, 5×5×5 k-mesh): 12 s (bands at 3 k-points) and 24 s (bands at 61 k-points) on 4 vCPUs (AMD EPYC).", "r²SCAN+SOC single point with band energies, 4 runs (8 atoms, 75 k-points): from 17 s (bands at 20 k-points) to 30 s (bands at 60 k-points) on 16 vCPUs (AMD EPYC), summing to 92 s.", "r²SCAN+SOC single point with band energies (8 atoms, 75 k-points, bands at 5 k-points): 32 s on 4 vCPUs (AMD EPYC).", "Gaussian-process model of a hybrid's correction to the bands, 3 runs: 1 s each on 4 vCPUs (AMD EPYC), summing to 3 s.", "HSE06+SOC single point with band energies, 2 runs (8 atoms, 16 k-points, light settings): 3.7 min (bands at 12 k-points) and 3.7 min (bands at 18 k-points) on 16 vCPUs (AMD EPYC).", "BoltzTraP2, band interpolation and Boltzmann transport (8 atoms, 10 bands, 111 irreducible k-points): 7 s on 4 vCPUs (AMD EPYC).", "BoltzTraP2, band interpolation and search for valleys (8 atoms, 10 bands, 111 irreducible k-points): 7 s on 4 vCPUs (AMD EPYC).", "Together these used 2.5 vCPU-hours."]}}